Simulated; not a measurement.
{"formula": "Ag3Zn3Ga2", "space_group": "C2/m", "property": "plasma frequency and Fermi velocity", "method": {"name": "r²SCAN", "program": "The DFT code and BoltzTraP2 26.3.1", "known_error": "In our tests on 28 metals, its plasma frequencies missed the measured ones by 13% in the median and were mostly too high, most of all in the magnets Fe and FeSn, at 1.7 and 2.6 times the measured."}, "notes": ["The sums over the Fermi surface are at 300 K, without spin–orbit coupling. The plasma frequency is Drude's, unscreened. All electrons are taken to have one mean free path λ, which isn't calculated. Correlations that make electrons heavier are left out."], "caution": "Some of these results are doubtful; see the notes after them.", "values": {"plasma_frequency_eV": 6.16, "rms_fermi_velocity_1e5_m_per_s": 10.5, "resistivity_times_mean_free_path_1e-16_ohm_m2": 14.3, "lowest_plasma_frequency_eV": 5.59, "highest_plasma_frequency_eV": 6.44, "resistivity_times_mean_free_path_along_best_axis_1e-16_ohm_m2": 13.4, "resistivity_times_mean_free_path_along_worst_axis_1e-16_ohm_m2": 16.4}, "structure": {"cell": {"a": 12.055, "b": 4.656, "c": 5.05, "beta": 113.09}, "sites": [["Ag", "2a", 0, 0, 0], ["Ag", "4i", 0.1296, 0, 0.5935], ["Zn", "2d", 0, 0.5, 0.5], ["Zn", "4i", 0.3786, 0, 0.8312], ["Ga", "4i", 0.2489, 0, 0.1858]], "relaxed_in": "r²SCAN", "starting_structure": "a calculated one from the Alexandria database"}, "ground_state": {"method": "r²SCAN", "program": "dft", "energy_above_hull_meV_per_atom": 87, "magnetic_order": "none"}, "notes_on_the_results": {"notes": ["The plasma frequency is 6.44 eV along b, 6.40 at 14° from a and 5.59 at 14° from the normal to the ab plane, with a root mean square of 6.16. On their own k-mesh, these sums have 0.22 states per eV and atom at the Fermi level.", "The resistivity times λ is 13.4 × 10⁻¹⁶ Ω m² along b, 13.5 at 14° from a and 16.4 at 14° from the normal to the ab plane, with a harmonic mean of 14.3.", "A check of the slopes at some points suggests that the interpolation makes the plasma frequency about 4% too low."]}, "run_times": {"this_property": ["r²SCAN single point with band energies, 17 runs (8 atoms, 360 k-points): from 7 s (bands at 320 k-points) to 44 s (bands at 1,409 k-points) on 16 vCPUs, summing to 5.6 min.", "BoltzTraP2, band interpolation and Boltzmann transport, 3 runs (8 atoms, 5 bands): from 10 s (172 irreducible k-points) to 18 s (1,145 irreducible k-points) on 4 vCPUs, summing to 44 s.", "BoltzTraP2, band interpolation and Boltzmann transport, 2 runs (8 atoms, 5 bands): 27 s (3,365 irreducible k-points) and 4.2 min (9,862 irreducible k-points) on 32 vCPUs (AMD EPYC).", "Together these used 4.0 vCPU-hours."]}}